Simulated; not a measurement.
{"formula": "Ta2PtSe2S4", "space_group": "C2/m", "property": "band gap", "method": {"name": "HSE06, without phonons or spin–orbit coupling, but for the values that name the coupling", "program": "dft", "known_error": "In our tests HSE06 closed several narrow gaps, of up to 0.3 eV, and an optical one of 0.75 eV. A zero can also be false where the real crystal has a lower symmetry."}, "notes": ["The calculation keeps the crystal's symmetry, so it could miss a gap that needs orbitals or charges to order, or atoms to pair."], "structure": {"cell": {"a": 12.248, "b": 3.308, "c": 9.991, "beta": 115.13}, "sites": [["Pt", "2a", 0, 0, 0], ["Ta", "4i", 0.3188, 0, 0.706], ["Se", "4i", 0.0029, 0, 0.2475], ["S", "4i", 0.2092, 0, 0.1265], ["S", "4i", 0.3322, 0, 0.4531]], "relaxed_in": "r²SCAN+rVV10", "starting_structure": "a calculated one from the Open Quantum Materials Database"}, "values": {"band_gap_eV": 0.0, "band_gap_with_spin_orbit_eV": 0.0}, "ground_state": {"method": "r²SCAN+rVV10", "program": "dft", "energy_above_hull_meV_per_atom": 22, "band_gap_eV": 0.0, "band_gap_with_spin_orbit_eV": 0.0, "magnetic_order": "none"}, "notes_on_the_results": {"notes": ["When HSE06 is made self-consistent with spin–orbit coupling, there is still no gap."]}, "run_times": {"this_property": ["HSE06 single point with band energies (9 atoms, 108 k-points, bands at 10 k-points): 27 s on 16 vCPUs (AMD EPYC).", "HSE06 single point (9 atoms, 108 k-points): 17 s on 16 vCPUs (AMD EPYC).", "r²SCAN+SOC single point with band energies (9 atoms, 160 k-points, with a search for the band edges over many further k-points): 18 s on 16 vCPUs (AMD EPYC).", "HSE06+SOC single point with band energies (9 atoms, 108 k-points, bands at 3 k-points): 2.2 min on 32 vCPUs (AMD EPYC).", "r²SCAN single point (9 atoms, 54 k-points): 7 s on 4 vCPUs (AMD EPYC).", "r²SCAN single point (9 atoms, 480 k-points): 11 s on 16 vCPUs (AMD EPYC).", "r²SCAN single point with band energies, 3 runs (9 atoms, 288 k-points): from 10 s (bands at 52 k-points) to 15 s (bands at 1,215 k-points) on 16 vCPUs (AMD EPYC), summing to 39 s.", "r²SCAN single point with band energies (9 atoms, 288 k-points, bands at 10 k-points): 18 s on 4 vCPUs (AMD EPYC).", "Together these used 1.7 vCPU-hours."]}}